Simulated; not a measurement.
{"formula": "SrSiH", "space_group": "R-3m", "property": "optical response and colour of a metal", "method": {"name": "r²SCAN", "program": "dft", "known_error": "In our tests on 21 metals, its reflectance near 633 nm missed the measured one by 4 percentage points in the median, but by 19 to 28 in copper, TiN and AuAl₂, and in an earlier test by 38 in VN."}, "notes": ["The spectrum is that of independent particles, without local fields or spin–orbit coupling. The free electrons' damping isn't calculated, but taken as 0.1 eV. The transitions between bands are smeared by 0.1 eV, and their lifetimes, which would smooth peaks and dips, are left out.", "A reflectance is a flat surface's at normal incidence, and the colour is that of its mirror reflection in daylight. They and ε are means over polarisations. The film is free-standing and has that mean ε, and the sunlight is AM1.5G. The sphere is far smaller than the wavelength, and a value for a range is a mean over photon energy. The dip is the lowest clear local minimum from 390 to 750 nm, and its place is only rough.", "The lowest plasmon is taken as the first energy at which ε₁ rises through zero with an ε₂ under 2, or under 5 if that zero is sharp. The strongest peak of energy loss can lie far higher. Over 8 eV ε₁ often grazes zero, so the plasmon can be many eV wide, and another zero could have counted. Its energy hasn't been tested against measurement."], "structure": {"cell": {"a": 4.021, "c": 25.579}, "sites": [["Sr", "6c", 0, 0, 0.0999], ["Si", "6c", 0, 0, 0.3485], ["H", "6c", 0, 0, 0.1983]], "relaxed_in": "r²SCAN", "starting_structure": "a calculated one from the Alexandria database"}, "values": {"unscreened_plasma_energy_of_free_electrons_eV": 2.08, "least_unscreened_plasma_energy_over_polarisations_eV": 0.73, "polarisation_of_plasmon_and_onset": "across c", "lowest_plasmon_eV": 12.7, "interband_onset_eV": 0.57, "reflectance_percent": {"450 nm": 29, "550 nm": 32, "633 nm": 30, "650 nm": 30}, "permittivity_at_633_nm": {"ε1": 8.3, "ε2": 6.7}, "dip_in_reflectance": {"wavelength_nm": 440, "reflectance_percent": 29}, "interband_ε2": {"0.5 eV": 0.36, "0.75 eV": 0.95, "1 eV": 0.64, "1.25 eV": 5.0, "1.5 eV": 7.0, "2 eV": 6.5, "3 eV": 6.6, "5 eV": 5.9}, "colour_CIELAB": {"L*": 63, "a*": -3, "b*": 1, "C*": 3}, "sunlight_absorbed_by_an_opaque_piece_percent": 69, "daylight_through_a_10_nm_film_percent": 50, "width_of_hyperbolic_range_eV": 0.31, "absorption_of_a_small_sphere_in_water_um2_per_um3": {"400 to 700 nm": 9.4, "700 to 1350 nm": 3.7}, "mean_interband_ε2_from_800_to_2500_nm": 2.9}, "ground_state": {"method": "r²SCAN", "program": "dft", "energy_above_hull_meV_per_atom": 32, "magnetic_order": "none"}, "notes_on_the_results": {"notes": ["The free electrons' plasma energy is 2.08 eV (2.5 across c and 0.7 along c). The plasmon is given for light polarised across c, where the crystal conducts best. That polarisation's ε₁ first rises through zero at 0.72 eV, but with an ε₂ of 2.5 that is too damped to count as a plasmon. With such a loss a zero counts only if its width is under a fifth of its energy, and this one's width is 0.15 eV, which depends on the assumed damping. The lowest zero that is sharp, or has little loss, is the plasmon at 12.70 eV.", "Up to 8 eV, the mean ε₂ of the transitions between bands has local peaks of 1.2 at 0.7 eV and 18 at 3.4 eV. For light polarised across c, the ε₂ of the transitions between bands first reaches 1 at 0.57 eV. A clear window, in which it stays under 1 just above the plasmon, is looked for only where the plasmon lies under 5 eV.", "At 633 nm, by axis, ε is 7.4 + 4.4i across c and 10 + 11i along c. Depending on the polarisation, it reflects 26% across c and 39% along c, a contrast of 13 points.", "Between 0.5 and 5 eV, a small sphere of it in water absorbs with its most prominent peak at 0.65 eV, where its cross-section for each volume is 13 μm² per μm³ and ε is −2.6 + 3.5i for the polarisation that absorbs most. By 5 eV that cross-section has risen further, to 84. The sphere's plasmon needs ε₁ near −3.5 and a small ε₂.", "From 0.3 eV, the lowest energy that is looked at, to 0.61 eV the crystal is hyperbolic: ε₁ is negative for one polarisation and positive for another, and in both larger in size than ε₂. The loss matters least at 0.40 eV, where ε is −25 + 9.2i across c and 6.9 + 0.79i along c. Its upper end is set by the negative ε₁, and just beyond it ε is −3.7 + 3.8i across c."]}, "run_times": {"this_property": ["r²SCAN single point with independent-particle optics (6 atoms, 578 k-points, 289-point k-mesh for the optics, 61 bands, k·p interpolation between the k-points): 15 s on 4 vCPUs (AMD EPYC)."]}}